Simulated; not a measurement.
{"formula": "SrPd", "space_group": "Cmcm", "property": "surface energy and work function", "of": {"face": "(1 1 0)", "termination": "Sr, with Pd at 1.15 Å beneath it as cut"}, "method": {"name": "r²SCAN on a slab", "program": "dft", "known_error": "In our r²SCAN tests, work functions were 0.2 eV too low on average and up to 0.7 (37 faces of 16 crystals), and five elements' mean surface energies within 21% of measurement; compounds' are untested."}, "notes": ["The surface stress is rough: in our test on one face of a metal, it went from 0.8 to 1.9 N/m with the mesh and the thickness.", "The slab is bare and stoichiometric. A learned potential (PET-OMat) chose its cut and starting positions, from which r²SCAN relaxed it. A reconstruction may have been missed, and no other thickness was tried."], "structure": {"cell": {"a": 4.244, "b": 11.335, "c": 4.514}, "sites": [["Sr", "4c", 0, 0.139, 0.25], ["Pd", "4c", 0, 0.429, 0.25]], "relaxed_in": "r²SCAN", "starting_structure": "a calculated one from the Materials Project", "slab": {"atoms": 16, "thickness_A": 15.9, "surface_cell": {"a": 4.51, "b": 6.05, "gamma": 90.0}}}, "values": {"surface_energy_J_per_m2": 0.85, "work_function_eV": 2.19, "tensile_surface_stress_averaged_over_directions_N_per_m": 1.0, "outer_atoms_move_out_from_slab_middle_A": {"Sr": -0.14}}, "ground_state": {"method": "r²SCAN", "program": "dft", "energy_above_hull_meV_per_atom": 0, "magnetic_order": "none"}, "notes_on_the_results": {"notes": ["The cut breaks 22.0 Sr–Pd (3.19 Å) and 14.6 Sr–Sr (3.88 to 3.99 Å) bonds per nm², for the two new faces together."]}, "run_times": {"this_property": ["The learned potential PET-OMat, first guess at the structure, which DFT may not use (4 atoms): 10 s on 4 vCPUs (AMD EPYC).", "The learned potential PET-OMat, screening and relaxations of candidate slabs, 3 runs (at most 112 atoms): from 24 s (1 face) to 75 s (12 faces) on 16 vCPUs (AMD EPYC), summing to 2.1 min.", "r²SCAN relaxation in a fixed cell (12 atoms, 72 k-points, cell with vacuum, 4 steps): 96 s on 4 vCPUs (Intel Xeon Platinum 8375C).", "r²SCAN relaxation in a fixed cell, 2 runs (cell with vacuum): 16 s (12 atoms, 81 k-points, 3 steps) and 18 s (16 atoms, 48 k-points, 4 steps) on 16 vCPUs (AMD EPYC).", "r²SCAN single point, 4 runs: from 16 s (4 atoms, 1,872 k-points) to 47 s (12 atoms, 156 k-points, cell with vacuum) on 4 vCPUs, summing to 2.1 min.", "r²SCAN single point, 2 runs (cell with vacuum): 23 s (12 atoms, 169 k-points) and 26 s (16 atoms, 108 k-points) on 16 vCPUs (AMD EPYC).", "Together these used 72 vCPU-minutes.", "These runs were for 3 cuts of its faces together."]}}